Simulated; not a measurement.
{"formula": "BaSnB12", "space_group": "Fm-3m", "property": "band gap under pressure", "method": {"name": "r²SCAN, from cells of slightly less and more volume with the shape and atoms relaxed, at 0 K", "program": "dft", "known_error": "In our tests of r²SCAN on nine mostly stiff crystals without moments, the gap's dE/d ln V was on average 1.0 eV from the measured one and its dE/dP 7 meV per GPa, though a soft crystal's error per GPa can be many times that."}, "notes": ["The slopes leave out spin–orbit coupling, which can change them."], "values": {"gap_slope_with_pressure_meV_per_GPa": -17.4, "gap_slope_with_log_volume_eV": 2.67, "least_direct_gap_slope_with_log_volume_eV": 2.67, "hydrostatic_bulk_modulus_GPa": 153}, "structure": {"cell": {"a": 8.462}, "sites": [["Ba", "4a", 0, 0, 0], ["Sn", "4b", 0.5, 0.5, 0.5], ["B", "48g", 0.1021, 0.25, 0.25]], "relaxed_in": "r²SCAN", "starting_structure": "a calculated one from the Alexandria database"}, "ground_state": {"method": "r²SCAN", "program": "dft", "energy_above_hull_meV_per_atom": 103, "band_gap_eV": 0.5, "band_gap_with_spin_orbit_eV": 0.51, "magnetic_order": "none"}, "notes_on_the_results": {"notes": ["With 2% less and more volume (steps of 0.02 in ln V), and the shape and atoms relaxed, the pressure changes by +3.18 and −2.95 GPa, which is a bulk modulus of 153 GPa.", "The r²SCAN gap changes by −53 meV when squeezed and by +54 meV when stretched, so dE/d ln V is 2.67 eV and dE/dP is −17.4 meV per GPa.", "The gap stays direct, so the least direct gap has nearly the same slope.", "The remaining notes are on the crystal's structure and ground state.", "At its size, the gap in r²SCAN is typically 20 to 40% too narrow, by our tests, and can be under half the real one."]}, "run_times": {"this_property": ["r²SCAN relaxation in a fixed cell, 3 runs (14 atoms, 7×7×7 k-mesh): from 3 s (3 steps) to 6 s (1 step) on 16 vCPUs, summing to 13 s.", "r²SCAN single point with band energies, 3 runs (14 atoms, bands at 23 k-points): from 8 s (5×5×5 k-mesh) to 9 s (6×6×6 k-mesh) on 4 vCPUs (Intel Xeon), summing to 26 s.", "Together these used 5.2 vCPU-minutes."]}}